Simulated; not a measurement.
{"formula": "Sr2InGaS5", "space_group": "Cmc2_1", "property": "effective masses", "method": {"name": "r²SCAN without spin–orbit coupling or phonons, as the bare bands' conductivity masses, averaged over each edge's carriers at 300 K", "program": "The DFT code and BoltzTraP2 26.3.1", "known_error": "In our tests against HSE06 with spin–orbit coupling, r²SCAN's mean masses were 8% off for the electrons of 12 semiconductors and 13% off for the holes of nine, which were mostly too light."}, "notes": ["A carrier's mass is the harmonic mean over directions.", "The distance to the next band is the least at one k-point, among the states within 0.1 eV of the edge.", "Spin–orbit coupling on its heavy atoms can change the masses markedly.", "Coordinates of k are in the reciprocal axes of the conventional cell.", "The remaining notes are on the crystal's structure and ground state.", "The gap in r²SCAN is typically 20 to 30% too narrow, by our tests."], "structure": {"cell": {"a": 3.868, "b": 18.013, "c": 12.096}, "sites": [["Sr", "4a", 0, 0.1134, 0], ["Sr", "4a", 0, 0.1227, 0.3698], ["In", "4a", 0, 0.2186, 0.6521], ["Ga", "4a", 0, 0.4399, 0.2379], ["S", "4a", 0, 0.0471, 0.6324], ["S", "4a", 0, 0.2854, 0.0081], ["S", "4a", 0, 0.3171, 0.2971], ["S", "4a", 0, 0.3557, 0.6814], ["S", "4a", 0, 0.4979, 0.4005]], "relaxed_in": "r²SCAN", "starting_structure": "a calculated one from the Alexandria database"}, "values": {"electron_mass_mₑ": 0.46, "electron_masses_by_direction_mₑ": {"along a": 0.2, "along c": 0.91, "along b": 1.9}, "electron_density_of_states_mass_mₑ": 0.67, "effective_density_of_conduction_states_at_300_K_per_cm3": 1.4e+19, "conduction_bottom_at": "zone-boundary point k = (0, 1, 0)", "distance_to_the_next_conduction_band_eV": 0.23, "hole_mass_mₑ": 2.1, "hole_masses_by_direction_mₑ": {"along a": 1.5, "along c": 2.0, "along b": 3.7}, "hole_density_of_states_mass_mₑ": 2.7, "effective_density_of_valence_states_at_300_K_per_cm3": 1.1e+20, "valence_top_at": "Γ", "distance_to_the_next_valence_band_eV": 0.0}, "ground_state": {"method": "r²SCAN", "program": "dft", "energy_above_hull_meV_per_atom": 20, "magnetic_order": "none"}, "run_times": {"this_property": ["r²SCAN single point with band energies, 6 runs (18 atoms, 24 k-points): from 19 s (bands at 34 k-points) to 70 s (bands at 247 k-points) on 16 vCPUs (AMD EPYC), summing to 5.0 min.", "BoltzTraP2, band interpolation and Boltzmann transport (18 atoms, 11 bands, 634 irreducible k-points): 18 s on 4 vCPUs (AMD EPYC).", "Together these used 80 vCPU-minutes."]}}